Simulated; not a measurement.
{"formula": "Mg4Rh3Ag", "space_group": "I4/mmm", "property": "relaxed structure and formation energy", "method": {"name": "r²SCAN", "program": "dft", "known_error": "On alloys and other crystals with few anions or none in our tests, it missed measured formation enthalpies by 0.05 eV per atom and volumes by 1.5% on average. Its competing phases and elements may have used any of our builds. Put on one zero, their energies agreed within 0.13 meV per atom in nine of ten, but about one magnetic run in fifty ended in another state."}, "notes": ["A learned potential took the relaxation's first steps, and DFT finished it. No distortion of lower symmetry was looked for, except any that an order of spins or orbitals brings, so the crystal may be unstable against one.", "The hull is built from a list of measured and predicted phases of these elements, in the same method. Most of those were relaxed by a learned potential and then loosely by DFT, which in a few left the potential's cell as it was.", "In our tests the cohesive energies of 22 transition metals missed by 0.4 eV per atom on average, and a compound carries its elements' errors in proportion.", "The states at the Fermi level are averaged over about 0.1 eV.", "A label such as Rh1 counts that element's sites, in the structure's order.", "The formation energy is relative to hcp Mg, fcc Rh and fcc Ag."], "structure": {"cell": {"a": 4.423, "c": 12.547}, "sites": [["Mg", "8g", 0, 0.5, 0.1311], ["Rh", "2a", 0, 0, 0], ["Rh", "4e", 0, 0, 0.2494], ["Ag", "2b", 0, 0, 0.5]], "relaxed_in": "r²SCAN", "before_relaxation": {"source": "a guess, made by putting other elements into another crystal's structure, and relaxing or resizing it with learned potentials", "space_group": "I4/mmm", "cell": {"a": 4.423, "c": 12.466}, "sites": [["Mg", "8g", 0, 0.5, 0.1308], ["Rh", "2a", 0, 0, 0], ["Rh", "4e", 0, 0, 0.2487], ["Ag", "2b", 0, 0, 0.5]]}}, "values": {"formation_energy_eV_per_atom": -0.449, "energy_above_hull_meV_per_atom": 0, "cohesive_energy_eV_per_atom": 3.7, "band_gap_eV": 0.0, "states_at_fermi_level_per_eV_per_atom": 0.29, "unenhanced_sommerfeld_coefficient_mJ_per_K2_per_mol_of_atoms": 0.68, "density_g_per_cm3": 6.95, "volume_Å3_per_atom": 15.34, "magnetic_order": "none", "dimensions_of_bonding": 3, "is_polar": false, "nearest_neighbours_Å": {"Mg–Rh": 2.66, "Mg–Ag": 2.76}, "neighbours": {"Mg": "6 Rh (2 at 2.66, 2 at 2.67 and 2 at 2.76 Å), 2 Ag at 2.76 Å and 5 Mg (1 at 2.98 and 4 at 3.13 Å)", "Rh1": "8 Mg at 2.76 Å, 4 Ag at 3.13 Å and 2 Rh at 3.13 Å", "Rh2": "8 Mg (4 at 2.66 and 4 at 2.67 Å), 5 Rh at 3.13 Å and 1 Ag at 3.14 Å", "Ag": "8 Mg at 2.76 Å and 6 Rh (4 at 3.13 and 2 at 3.14 Å)"}, "lowest_mixture_of_other_formulas": [{"formula": "Mg3Rh2Ag", "space_group": "Cmmm", "share_of_atoms": 0.5, "formation_energy_eV_per_atom": -0.437, "structure_is_from": "Alexandria"}, {"formula": "Mg6Rh5Ag", "space_group": "Cmmm", "share_of_atoms": 0.5, "formation_energy_eV_per_atom": -0.457, "structure_is_from": "Alexandria"}], "energy_above_that_mixture_meV_per_atom": -2}, "notes_on_the_results": {"notes": ["Another structure of this formula, one from Alexandria in space group R-3m, lies 5 meV per atom above the crystal, which counts as a tie, and has nearly the same volume.", "The relaxed crystal is itself among the listed phases, one built by analogy with a form of Mg₄Rh₃Cu.", "No lower state came from starting with parallel spins.", "Its electrons could fill whole bands, but these overlap the next by at least 1.70 eV."]}, "run_times": {"relaxation_and_ground_state": ["The learned potential PET-MAD, first guess at the structure, which DFT may not use (8 atoms): 15 s on 4 vCPUs (AMD EPYC).", "r²SCAN single point, 5 runs (8 atoms): from 7 s (75 k-points, spin-polarised) to 13 s (800 k-points) on 4 vCPUs (AMD EPYC), summing to 46 s.", "r²SCAN relaxation (8 atoms, 288 k-points, 5 steps): 12 s on 4 vCPUs (AMD EPYC).", "r²SCAN single point with band energies (8 atoms, 400 k-points, bands at 172 k-points): 19 s on 4 vCPUs (AMD EPYC).", "Together these used 6.1 vCPU-minutes."]}}